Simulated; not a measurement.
{"formula": "MgZnGeO4", "space_group": "P4_122", "property": "infrared spectrum", "method": {"name": "r²SCAN, from the harmonic vibrations at Γ and the Born charges", "program": "dft", "known_error": "In our tests of r²SCAN on 200 measured infrared and Raman lines of 41 crystals, half of the frequencies were within 1.6% and nine in ten within 7%, soft ones worst, but no intensity was compared with a measurement."}, "notes": ["By symmetry, the optical modes are 9A1 + 10B1 + 11B2, seen in Raman spectra alone; 11A2, seen in infrared spectra alone; and 20E, seen in both Raman and infrared spectra.", "Only a few kinds of bond are examined in naming a mode's motion, so it may also stretch others.", "The lines are at their harmonic, transverse frequencies. Stability away from Γ wasn't calculated. Intensities are areas, averaged over directions and for a mole of the formula as it's written. A relative one has the largest as 100, and is null where symmetry forbids the line. Brackets give the direction of the field that is absorbed. Only the main shares of the kinetic energy are given.", "The remaining notes are on the crystal's structure and ground state.", "The gap in r²SCAN is typically 20 to 30% too narrow, by our tests."], "values": {"infrared_active_lines": 31, "strongest_line_cm-1": 469, "its_intensity_km_per_mol": 1338, "total_intensity_km_per_mol": 4339, "highest_polar_longitudinal_frequency_cm-1": 738, "lines": [{"frequency_cm-1": 131, "symmetry": "B1", "relative_intensity": null, "raman_active": true, "kinetic_energy": "Zn 60%, Ge 27%"}, {"frequency_cm-1": 135, "symmetry": "B2", "relative_intensity": null, "raman_active": true, "kinetic_energy": "Ge 42%, Zn 32%, O 16%"}, {"frequency_cm-1": 135, "symmetry": "A1", "relative_intensity": null, "raman_active": true, "kinetic_energy": "Zn 66%, Ge 18%"}, {"frequency_cm-1": 146, "symmetry": "A2 (∥ c)", "relative_intensity": 0, "raman_active": false, "kinetic_energy": "Zn 34%, Ge 31%, O 20%"}, {"frequency_cm-1": 168, "symmetry": "E (⊥ c)", "relative_intensity": 0, "raman_active": true, "kinetic_energy": "Ge 54%, Zn 28%"}, {"frequency_cm-1": 171, "symmetry": "A2 (∥ c)", "relative_intensity": 0, "raman_active": false, "kinetic_energy": "Zn 63%, Ge 28%"}, {"frequency_cm-1": 172, "symmetry": "E (⊥ c)", "relative_intensity": 0, "raman_active": true, "kinetic_energy": "Zn 63%, Ge 21%"}, {"frequency_cm-1": 175, "symmetry": "B1", "relative_intensity": null, "raman_active": true, "kinetic_energy": "Zn 93%"}, {"frequency_cm-1": 178, "symmetry": "B2", "relative_intensity": null, "raman_active": true, "kinetic_energy": "Zn 61%, Ge 20%"}, {"frequency_cm-1": 180, "symmetry": "E (⊥ c)", "relative_intensity": 0, "raman_active": true, "kinetic_energy": "Zn 92%"}, {"frequency_cm-1": 189, "symmetry": "E (⊥ c)", "relative_intensity": 6, "raman_active": true, "kinetic_energy": "Zn 60%, Ge 17%"}, {"frequency_cm-1": 190, "symmetry": "A2 (∥ c)", "relative_intensity": 3, "raman_active": false, "kinetic_energy": "Zn 55%, O 18%"}, {"frequency_cm-1": 195, "symmetry": "B1", "relative_intensity": null, "raman_active": true, "kinetic_energy": "Mg 45%, Ge 34%"}, {"frequency_cm-1": 256, "symmetry": "E (⊥ c)", "relative_intensity": 0, "raman_active": true, "kinetic_energy": "Mg 43%, Ge 41%"}, {"frequency_cm-1": 270, "symmetry": "E (⊥ c)", "relative_intensity": 0, "raman_active": true, "kinetic_energy": "Mg 39%, O 32%, Ge 26%"}, {"frequency_cm-1": 273, "symmetry": "A1", "relative_intensity": null, "raman_active": true, "kinetic_energy": "Ge 66%, Zn 22%"}, {"frequency_cm-1": 280, "symmetry": "A2 (∥ c)", "relative_intensity": 1, "raman_active": false, "kinetic_energy": "O 54%, Mg 26%, Ge 19%"}, {"frequency_cm-1": 292, "symmetry": "B2", "relative_intensity": null, "raman_active": true, "kinetic_energy": "Ge 74%"}, {"frequency_cm-1": 293, "symmetry": "B1", "relative_intensity": null, "raman_active": true, "kinetic_energy": "O 29%, Zn 29%, Mg 24%"}, {"frequency_cm-1": 298, "symmetry": "B2", "relative_intensity": null, "raman_active": true, "kinetic_energy": "Mg 55%, O 29%, Ge 16%"}, {"frequency_cm-1": 319, "symmetry": "A1", "relative_intensity": null, "raman_active": true, "kinetic_energy": "Mg 67%, O 22%"}, {"frequency_cm-1": 324, "symmetry": "E (⊥ c)", "relative_intensity": 0, "raman_active": true, "kinetic_energy": "O 87%"}, {"frequency_cm-1": 346, "symmetry": "A2 (∥ c)", "relative_intensity": 0, "raman_active": false, "kinetic_energy": "O 59%, Mg 28%"}, {"frequency_cm-1": 357, "symmetry": "E (⊥ c)", "relative_intensity": 26, "raman_active": true, "kinetic_energy": "O 50%, Mg 23%, Ge 23%"}, {"frequency_cm-1": 369, "symmetry": "A1", "relative_intensity": null, "raman_active": true, "kinetic_energy": "O 96%"}, {"frequency_cm-1": 373, "symmetry": "B2", "relative_intensity": null, "raman_active": true, "kinetic_energy": "O 91%"}, {"frequency_cm-1": 392, "symmetry": "B2", "relative_intensity": null, "raman_active": true, "kinetic_energy": "O 68%, Mg 29%"}, {"frequency_cm-1": 397, "symmetry": "A2 (∥ c)", "relative_intensity": 37, "raman_active": false, "kinetic_energy": "O 37%, Mg 32%, Ge 22%"}, {"frequency_cm-1": 401, "symmetry": "B1", "relative_intensity": null, "raman_active": true, "kinetic_energy": "O 77%, Mg 17%"}, {"frequency_cm-1": 408, "symmetry": "E (⊥ c)", "relative_intensity": 4, "raman_active": true, "kinetic_energy": "O 69%, Mg 19%"}, {"frequency_cm-1": 418, "symmetry": "E (⊥ c)", "relative_intensity": 4, "raman_active": true, "kinetic_energy": "O 50%, Mg 33%"}, {"frequency_cm-1": 424, "symmetry": "A2 (∥ c)", "relative_intensity": 21, "raman_active": false, "kinetic_energy": "O 59%, Mg 26%"}, {"frequency_cm-1": 425, "symmetry": "A1", "relative_intensity": null, "raman_active": true, "kinetic_energy": "O 80%, Mg 19%"}, {"frequency_cm-1": 429, "symmetry": "E (⊥ c)", "relative_intensity": 8, "raman_active": true, "kinetic_energy": "O 68%, Ge 16%"}, {"frequency_cm-1": 449, "symmetry": "B1", "relative_intensity": null, "raman_active": true, "kinetic_energy": "O 90%"}, {"frequency_cm-1": 451, "symmetry": "A2 (∥ c)", "relative_intensity": 17, "raman_active": false, "kinetic_energy": "O 77%, Mg 18%"}, {"frequency_cm-1": 451, "symmetry": "E (⊥ c)", "relative_intensity": 26, "raman_active": true, "kinetic_energy": "O 71%, Mg 25%"}, {"frequency_cm-1": 469, "symmetry": "E (⊥ c)", "relative_intensity": 100, "raman_active": true, "kinetic_energy": "O 70%, Mg 17%"}, {"frequency_cm-1": 474, "symmetry": "A2 (∥ c)", "relative_intensity": 3, "raman_active": false, "kinetic_energy": "O 72%, Mg 19%"}, {"frequency_cm-1": 489, "symmetry": "B2", "relative_intensity": null, "raman_active": true, "kinetic_energy": "O 63%, Mg 34%"}, {"frequency_cm-1": 507, "symmetry": "B1", "relative_intensity": null, "raman_active": true, "kinetic_energy": "O 94%", "motion": "stretches Ge–O"}, {"frequency_cm-1": 520, "symmetry": "B2", "relative_intensity": null, "raman_active": true, "kinetic_energy": "Ge 38%, O 37%, Mg 25%"}, {"frequency_cm-1": 524, "symmetry": "E (⊥ c)", "relative_intensity": 0, "raman_active": true, "kinetic_energy": "O 79%, Mg 19%", "motion": "stretches Ge–O"}, {"frequency_cm-1": 531, "symmetry": "B2", "relative_intensity": null, "raman_active": true, "kinetic_energy": "O 75%, Mg 22%"}, {"frequency_cm-1": 534, "symmetry": "B1", "relative_intensity": null, "raman_active": true, "kinetic_energy": "O 97%", "motion": "stretches Zn–O"}, {"frequency_cm-1": 537, "symmetry": "E (⊥ c)", "relative_intensity": 4, "raman_active": true, "kinetic_energy": "O 87%"}, {"frequency_cm-1": 550, "symmetry": "A1", "relative_intensity": null, "raman_active": true, "kinetic_energy": "O 91%"}, {"frequency_cm-1": 550, "symmetry": "A2 (∥ c)", "relative_intensity": 20, "raman_active": false, "kinetic_energy": "O 81%", "motion": "stretches Ge–O and Zn–O"}, {"frequency_cm-1": 563, "symmetry": "A1", "relative_intensity": null, "raman_active": true, "kinetic_energy": "O 97%"}, {"frequency_cm-1": 565, "symmetry": "B1", "relative_intensity": null, "raman_active": true, "kinetic_energy": "O 85%"}, {"frequency_cm-1": 567, "symmetry": "E (⊥ c)", "relative_intensity": 7, "raman_active": true, "kinetic_energy": "O 87%"}, {"frequency_cm-1": 598, "symmetry": "E (⊥ c)", "relative_intensity": 26, "raman_active": true, "kinetic_energy": "O 91%", "motion": "stretches Zn–O and Ge–O"}, {"frequency_cm-1": 602, "symmetry": "A2 (∥ c)", "relative_intensity": 4, "raman_active": false, "kinetic_energy": "O 88%", "motion": "stretches Ge–O and Zn–O"}, {"frequency_cm-1": 611, "symmetry": "B2", "relative_intensity": null, "raman_active": true, "kinetic_energy": "O 96%", "motion": "stretches Ge–O"}, {"frequency_cm-1": 626, "symmetry": "E (⊥ c)", "relative_intensity": 0, "raman_active": true, "kinetic_energy": "O 92%", "motion": "stretches Ge–O"}, {"frequency_cm-1": 630, "symmetry": "A1", "relative_intensity": null, "raman_active": true, "kinetic_energy": "O 93%", "motion": "stretches Ge–O"}, {"frequency_cm-1": 658, "symmetry": "B1", "relative_intensity": null, "raman_active": true, "kinetic_energy": "O 99%", "motion": "stretches Ge–O"}, {"frequency_cm-1": 672, "symmetry": "E (⊥ c)", "relative_intensity": 0, "raman_active": true, "kinetic_energy": "O 92%", "motion": "stretches Ge–O and Zn–O"}, {"frequency_cm-1": 713, "symmetry": "E (⊥ c)", "relative_intensity": 2, "raman_active": true, "kinetic_energy": "O 96%", "motion": "stretches Zn–O and Ge–O"}, {"frequency_cm-1": 715, "symmetry": "B2", "relative_intensity": null, "raman_active": true, "kinetic_energy": "O 99%", "motion": "stretches Zn–O and Ge–O"}, {"frequency_cm-1": 729, "symmetry": "A1", "relative_intensity": null, "raman_active": true, "kinetic_energy": "O 99%", "motion": "stretches Zn–O and Ge–O"}]}, "structure": {"cell": {"a": 5.895, "c": 8.255}, "sites": [["Mg", "4a", 0, 0.2494, 0], ["Zn", "4c", 0.249, 0.249, 0.375], ["Ge", "4b", 0.5, 0.246, 0], ["O", "8d", 0.0327, 0.2676, 0.7504], ["O", "8d", 0.2679, 0.4812, 0.9809]], "relaxed_in": "r²SCAN", "starting_structure": "a calculated one from the Open Quantum Materials Database"}, "ground_state": {"method": "r²SCAN", "program": "dft", "energy_above_hull_meV_per_atom": 0, "magnetic_order": "none"}, "notes_on_the_results": {"notes": ["The Born charges, as means over directions and each element's atoms, are 1.99 for Mg, 2.22 for Zn, 3.82 for Ge and −2.01 for O. A line's dipole needn't follow from the mean Born charges, since their principal values run from −2.53 to −1.58 for O."]}, "run_times": {"this_property": ["r²SCAN DFPT Γ-point phonons, permittivity and Born charges with their ground state (28 atoms, 36 k-points, further k-points of its own for the field's response): 67 s on 16 vCPUs (AMD EPYC)."]}}